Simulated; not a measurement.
{"formula": "Cu6TaNbTe8", "space_group": "P-4m2", "property": "electric field gradients and quadrupole couplings", "method": {"name": "r²SCAN+rVV10", "program": "dft", "known_error": "In our tests on 74 crystals, 83 quadrupole couplings of various elements lay typically 10% from the measured ones, and within 25% four times in five, though small ones can be far off."}, "notes": ["The gradients are for atoms at rest. Vzz is the tensor's principal value of largest size. A coupling is the size of eQVzz/h, for the isotope's tabulated quadrupole moment Q (Stone, IAEA, INDC(NDS)-0833, 2021). A site's number counts its element's sites in the structure's order.", "Spin–orbit coupling is left out, which can move the gradients at and beside Ta and Te. In our tests it moved some heavy elements' by next to nothing, and Bi's in Bi₂Se₃ by over half.", "The remaining notes are on the crystal's structure and ground state.", "r²SCAN+rVV10 puts Cu's and Ag's filled d levels too high, so such a compound's gap is typically 0.6 to 1.1 eV too narrow, and can close."], "structure": {"cell": {"a": 8.347, "c": 5.902}, "sites": [["Cu", "1a", 0, 0, 0], ["Cu", "1b", 0.5, 0.5, 0], ["Cu", "4i", 0.2504, 0.2504, 0.5], ["Ta", "1c", 0.5, 0.5, 0.5], ["Nb", "1d", 0, 0, 0.5], ["Te", "4j", 0.2594, 0, 0.2408], ["Te", "4k", 0.2407, 0.5, 0.2405]], "relaxed_in": "r²SCAN+rVV10", "starting_structure": "a calculated one from the Materials Project"}, "values": {"sites": {"Cu1": {"Vzz_1e21_V_per_m2": -1.97, "asymmetry": 0.0, "Vzz_axis": "along c", "isotope": "63Cu", "quadrupole_coupling_size_MHz": 10.5, "highest_NQR_line_MHz": 5.25}, "Cu2": {"Vzz_1e21_V_per_m2": -1.9, "asymmetry": 0.0, "Vzz_axis": "along c", "isotope": "63Cu", "quadrupole_coupling_size_MHz": 10.1, "highest_NQR_line_MHz": 5.06}, "Cu3": {"Vzz_1e21_V_per_m2": -1.94, "asymmetry": 0.2, "Vzz_axis": "at right angles to c", "isotope": "63Cu", "quadrupole_coupling_size_MHz": 10.3, "highest_NQR_line_MHz": 5.19}, "Ta": {"Vzz_1e21_V_per_m2": 0.063, "asymmetry": 0.0, "isotope": "181Ta", "quadrupole_coupling_size_MHz": 4.86, "highest_NQR_line_MHz": 1.04}, "Nb": {"Vzz_1e21_V_per_m2": -0.031, "asymmetry": 0.0, "isotope": "93Nb", "quadrupole_coupling_size_MHz": 0.241, "highest_NQR_line_MHz": 0.04}, "Te1": {"Vzz_1e21_V_per_m2": -11.7, "asymmetry": 0.01}, "Te2": {"Vzz_1e21_V_per_m2": -11.9, "asymmetry": 0.01}}}, "ground_state": {"method": "r²SCAN+rVV10", "program": "dft", "energy_above_hull_meV_per_atom": 0, "magnetic_order": "none"}, "notes_on_the_results": {"notes": ["By Löwdin's projections, Cu1's d orbitals hold 9.77 electrons, and dxy + dx²−y² − (dxz + dyz)/2 − dz² is +0.02, with z along the axis of Vzz; Cu2's d orbitals hold 9.77 electrons, and dxy + dx²−y² − (dxz + dyz)/2 − dz² is +0.02, with z along the axis of Vzz; Cu3's d orbitals hold 9.77 electrons, and dxy + dx²−y² − (dxz + dyz)/2 − dz² is +0.02, with z along the axis of Vzz. These counts move charge from anions to cations, so they compare only between sites with like neighbours, and to about 0.03 electron. A positive imbalance makes Vzz more positive, but uneven p orbitals, which aren't counted, often outweigh it."]}, "run_times": {"this_property": ["r²SCAN+rVV10 single point with electric field gradients (16 atoms, 175 k-points): 28 s on 16 vCPUs (AMD EPYC).", "r²SCAN+rVV10 single point (16 atoms, 175 k-points): 35 s on 16 vCPUs (AMD EPYC).", "Together these used 17 vCPU-minutes."]}}